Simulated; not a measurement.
{"formula": "Cd2OS", "space_group": "I-42d", "property": "surface energy and band edges", "of": {"face": "(1 0 1)", "termination": "half a plane of Cd, with S at 0.61 Å beneath it as cut"}, "method": {"name": "r²SCAN on a slab, with HSE06 for the band edges that are marked so", "program": "dft", "known_error": "In our tests on ten faces, ionisation energies were on average 0.4 eV off in HSE06 and 0.8 in r²SCAN, and up to 1.1 and 1.7 too low (MgO), and seven faces' affinities 0.3 and 0.4 eV off on average, and up to 0.9 and 1.2; the surface energy is untested."}, "notes": ["The cut leaves half of one plane on each side, and a face that ends in a whole plane can have very different values.", "The cut breaks 9.0 Cd–S (2.54 Å) and 3.0 Cd–O (2.21 Å) bonds per nm², for the two new faces together.", "The slab is bare and stoichiometric. A learned potential (PET-OMat) chose its cut and starting positions, from which r²SCAN relaxed it, with its middle held. A reconstruction may have been missed.", "The remaining notes are on the crystal's structure and ground state.", "The gap of an oxide of Zn, Cd, In or tetravalent Sn in r²SCAN is often half the real one."], "caution": "Some of these results are doubtful; see the notes after them.", "values": {"surface_energy_J_per_m2": 0.67, "ionisation_energy_eV": 6.06, "electron_affinity_eV": 5.41, "ionisation_energy_hse06_eV": 6.48, "electron_affinity_hse06_eV": 5.16, "gap_at_face_eV": 0.65, "tensile_surface_stress_averaged_over_directions_N_per_m": 1.3, "outer_atoms_move_out_from_slab_middle_A": {"Cd": -0.62}}, "structure": {"cell": {"a": 5.477, "c": 10.806}, "sites": [["Cd", "8d", 0.1973, 0.25, 0.125], ["O", "4a", 0, 0, 0], ["S", "4b", 0, 0, 0.5]], "relaxed_in": "r²SCAN", "starting_structure": "a calculated one from the Alexandria database", "slab": {"atoms": 80, "thickness_A": 24.4, "surface_cell": {"a": 5.48, "b": 12.12, "gamma": 90.0}}}, "ground_state": {"method": "r²SCAN", "program": "dft", "energy_above_hull_meV_per_atom": 72, "magnetic_order": "none"}, "notes_on_the_results": {"notes": ["Relaxing moves S atoms by up to 1.5 Å, so the values are of a face that has rearranged, and may no longer end as it was cut."]}, "run_times": {"this_property": ["The learned potential PET-OMat, first guess at the structure, which DFT may not use (8 atoms): 8 s on 4 vCPUs (Intel Xeon).", "The learned potential PET-OMat, screening and relaxations of candidate slabs, 4 runs (at most 128 atoms): from 28 s (1 face) to 7.8 min (13 faces) on 16 vCPUs, summing to 10 min.", "r²SCAN relaxation in a fixed cell, 6 runs (cell with vacuum): from 19 s (24 atoms, 16 k-points, 4 steps) to 99 s (80 atoms, 10 k-points, 5 steps) on 16 vCPUs (AMD EPYC), summing to 4.1 min.", "r²SCAN single point, 7 runs (cell with vacuum): from 20 s (24 atoms, 25 k-points) to 93 s (80 atoms, 18 k-points) on 16 vCPUs (AMD EPYC), summing to 4.4 min.", "r²SCAN single point, 5 runs: from 13 s (8 atoms, 225 k-points) to 33 s (16 atoms, 126 k-points) on 4 vCPUs, summing to 1.8 min.", "r²SCAN single point with band energies, 3 runs (cell with vacuum): from 50 s (32 atoms, 36 k-points, bands at 28 k-points) to 3.2 min (80 atoms, 18 k-points, bands at 18 k-points) on 16 vCPUs (AMD EPYC), summing to 4.9 min.", "r²SCAN single point with band energies, 2 runs (8 atoms, bands at 1 k-point): 8 s (5×5×5 k-mesh) and 8 s (147 k-points) on 4 vCPUs (AMD EPYC).", "HSE06 single point, 4 runs: from 17 s (8 atoms, 5×5×5 k-mesh) to 2.3 min (48 atoms, 6 k-points, cell with vacuum) on 16 vCPUs (AMD EPYC), summing to 4.2 min.", "Together these used 7.6 vCPU-hours.", "These runs were for 3 cuts of its faces together."]}}